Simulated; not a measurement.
{"material": "amorphous Si₅₇H₄₃ at 1.873 g/cm³", "nominal_atomic_percent": {"H": 43.0, "Si": 57.0}, "how_its_cells_were_made": "Learned potentials (NEPs) cooled 6 melts of about 144 atoms (starting temperature 2000 to 2300 K) at 4.4 to 300 K/ps, at the stated density. Of several coolings of each, the amorphous one of lowest energy was annealed by the learned potential PET-MAD. The amorphous ones were 6 from NEP89. VASP, in r²SCAN+rVV10 without spin, then relaxed each glass's atoms at 0 K. Springs hindered gas molecules from forming while it was hot. The density is an input. So fast a quench leaves far more dangling bonds than a real film has, and the composition may really crystallise or unmix.", "cell": "Number 2 of 6. One cell's values scatter about the glass's.", "atoms_in_the_cell": {"H": 62, "Si": 82}, "structure": {"method": "A learned potential's quench, last relaxed in r²SCAN+rVV10 by our DFT code.", "cubic_cell_side_angstrom": 12.8, "positions_angstrom": {"H": [[4.39, 10.38, 2.17], [11.2, 8.56, 1.5], [8.13, 2.42, 3.37], [0.61, 11.37, 8.46], [10.08, 2.91, 5.06], [2.04, 10.65, 3.01], [7.98, 10.96, 6.53], [10.93, 0.2, 5.03], [8.2, 1.74, 12.47], [12.14, 11.8, 6.45], [0.45, 10.74, 0.29], [3.35, 12.71, 9.14], [6.93, 5.2, 1.01], [11.25, 3.23, 11.77], [12.24, 2.17, 5.25], [7.64, 6.07, 4.4], [2.17, 0.76, 0.7], [6.12, 8.46, 0.95], [1.57, 8.93, 4.14], [8.99, 4.43, 3.47], [11.42, 1.14, 2.44], [0.89, 12.34, 4.35], [10.16, 12.01, 2.98], [9.74, 12.22, 7.38], [11.21, 10.31, 8.29], [8.74, 7.66, 4.33], [0.05, 12.65, 11.93], [0.82, 1.65, 8.3], [11.52, 4.82, 6.69], [5.25, 2.45, 3.07], [3.93, 10.23, 10.43], [9.06, 5.58, 1.37], [9.76, 9.23, 2.72], [3.95, 1.18, 11.76], [9.65, 1.47, 10.73], [1.76, 6.35, 0.53], [8.76, 7.41, 8.45], [1.52, 10.84, 6.28], [0.23, 11.97, 2.09], [8.26, 4.14, 5.56], [3.77, 2.31, 5.31], [8.77, 1.03, 1.8], [5.14, 5.15, 2.74], [12.5, 10.39, 3.98], [2.73, 10.4, 8.44], [11.07, 1.4, 6.88], [10.94, 11.52, 1.41], [1.29, 1.63, 11.93], [2.89, 3.6, 3.43], [6.96, 0.35, 3.32], [11.83, 2.04, 9.96], [12.62, 3.22, 8.44], [3.26, 4.55, 1.61], [2.99, 12.49, 4.85], [8.86, 9.81, 8.66], [4.74, 8.12, 3.34], [2.24, 6.4, 2.95], [8.17, 7.56, 2.07], [12.02, 10.82, 10.58], [1.42, 8.72, 9.82], [10.17, 2.58, 0.95], [2.02, 11.38, 11.22]], "Si": [[7.11, 10.33, 11.29], [0.64, 8.23, 11.0], [4.81, 1.88, 1.76], [6.73, 5.76, 7.42], [11.62, 7.6, 5.09], [2.63, 6.09, 4.37], [1.72, 2.71, 3.18], [10.27, 3.79, 3.88], [1.55, 4.45, 10.83], [11.33, 7.68, 10.3], [10.03, 0.82, 7.78], [4.02, 7.5, 11.59], [11.84, 5.5, 4.14], [3.7, 3.62, 0.53], [12.62, 8.11, 1.58], [4.72, 12.7, 11.92], [4.93, 4.31, 7.44], [5.32, 11.41, 2.81], [4.34, 7.73, 9.26], [6.66, 7.36, 9.11], [6.45, 6.45, 5.2], [5.62, 8.48, 4.51], [4.98, 3.19, 5.42], [1.41, 12.0, 3.0], [11.13, 2.56, 2.07], [1.88, 6.51, 11.86], [10.81, 0.97, 9.95], [0.07, 4.52, 9.11], [8.43, 9.03, 2.08], [7.44, 9.59, 9.06], [6.7, 1.64, 6.01], [9.48, 8.51, 5.29], [1.11, 5.82, 7.52], [10.91, 5.46, 9.72], [0.7, 11.82, 7.04], [5.38, 12.68, 6.69], [1.03, 9.38, 0.12], [3.33, 9.19, 0.56], [0.95, 4.84, 5.4], [8.04, 3.22, 11.52], [6.02, 0.02, 1.05], [6.48, 12.5, 10.45], [9.74, 12.48, 4.32], [7.0, 2.01, 9.83], [10.37, 5.39, 7.47], [0.89, 2.5, 5.33], [6.88, 5.01, 12.33], [4.81, 5.16, 4.2], [4.25, 11.71, 4.9], [1.62, 1.17, 7.13], [1.57, 2.96, 12.53], [9.69, 7.72, 11.92], [4.67, 5.16, 11.83], [3.74, 0.87, 8.06], [8.89, 9.74, 12.71], [5.94, 11.28, 8.47], [8.62, 10.67, 5.21], [7.58, 6.92, 11.25], [8.1, 2.13, 7.8], [0.01, 8.96, 3.7], [7.93, 1.15, 4.11], [11.64, 12.07, 11.29], [10.22, 5.82, 0.46], [11.42, 8.85, 8.3], [10.09, 11.66, 0.19], [12.2, 5.81, 1.81], [9.75, 7.59, 7.34], [6.07, 8.45, 12.26], [8.44, 4.28, 7.03], [2.19, 8.19, 5.5], [10.15, 4.21, 11.53], [4.86, 2.64, 9.09], [3.64, 4.38, 9.94], [3.37, 5.92, 8.13], [2.69, 0.88, 2.09], [7.03, 10.08, 3.61], [4.05, 9.56, 5.87], [4.08, 9.83, 8.23], [8.3, 0.35, 0.56], [0.28, 7.9, 6.91], [3.35, 10.85, 11.67], [0.32, 3.65, 1.55]]}}, "density": {"method": "It's an input.", "g_per_cm3": 1.87}, "pressure": {"method": "The static pressure at that density, in r²SCAN+rVV10 by our DFT code.", "known_error": "It was within 1.5 GPa of VASP's in 19 films. It depends on the quench, and isn't a prediction of a deposited film's stress.", "gpa": 3.2}, "thermal_conductivity": {"method": "Calculated by the harmonic theory of Allen and Feldman, in r²SCAN+rVV10 without spin, by our plane-wave PAW DFT code. That relaxed the cell's atoms again at its volume, to 0.003 eV/Å, and found its force constants by perturbation theory, at 500 eV and the k-point (¼, ¼, ¼). They were interpolated to 4×4×4 wavevectors. The long-ranged forces of the Born charges are left out in this cell, where the filled and empty levels at that k-point, which may be a defect's, lie within 0.5 eV, and the levels there are smeared by 0.05 eV. A mode's diffusivity sums its couplings to the others by the heat flux, and we gave that sum's delta function a Gaussian's standard deviation of 1.1 meV, which is four spacings of the lower half of the modes. The modes have Bose–Einstein statistics, and the structure is frozen at every temperature. Anharmonicity, the long free paths of sound waves, any electrons' heat and a film's interfaces are left out.", "known_error": "It failed its check, and can read far too low. For 17 films of silicon nitride, silicon and carbon at room temperature, it gave a median 0.7 of the measured value, and 0.4 to 1.0 for eight in ten. It told them apart no better than one constant does. Hydrogenated silicon came out at a third of the measured value, and a bulk diamond-like carbon at under a tenth. Three carbon films read 0.8 to 1.5 at room temperature, and 0.4 to 0.9 at 100 K.", "at_300_k_w_per_m_k": 0.458, "along_x_y_and_z_at_300_k_w_per_m_k": [0.426, 0.49, 0.457], "by_temperature_w_per_m_k": {"100 K": 0.285, "150 K": 0.356, "200 K": 0.403, "250 K": 0.435, "300 K": 0.458, "400 K": 0.485, "500 K": 0.499, "600 K": 0.508}}, "run_times": ["r²SCAN+rVV10 relaxation, perturbation theory and Allen–Feldman sums in our DFT code (144 atoms): 2,440 s on 16 vCPUs (AMD EPYC)."]}